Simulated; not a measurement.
{"formula": "Ba5BiAs2", "space_group": "I4/mcm", "property": "relaxed structure and formation energy", "method": {"name": "r²SCAN+rVV10", "program": "dft", "known_error": "On compounds with a large volume per atom in our tests, it missed measured formation enthalpies by 0.06 eV per atom and volumes by 1.7% on average. Its competing phases and elements may have used any of our builds. Put on one zero, their energies agreed within 0.13 meV per atom in nine of ten, but about one magnetic run in fifty ended in another state."}, "notes": ["A learned potential took the relaxation's first steps, and DFT finished it. No distortion of lower symmetry was looked for, except any that an order of spins or orbitals brings, so the crystal may be unstable against one.", "The values with spin–orbit coupling rest on a further run, with no atom moved and the spins started along c. All the others leave it out.", "The hull is built from a list of measured and predicted phases of these elements, in the same method. Most of those were relaxed by a learned potential and then loosely by DFT, which in a few left the potential's cell as it was.", "Without spin–orbit coupling, which lowers free atoms of Tl, Pb, Bi and Po, the cohesive energy is too high.", "A label such as Ba1 counts that element's sites, in the structure's order.", "The formation energy is relative to bcc Ba, rhombohedral Bi and grey As.", "Our list of phases has no other structure of this formula, so none was compared.", "r²SCAN+rVV10 can give a metal moments that are too large, or that the real one lacks, and can choose the wrong order."], "caution": "Some of these results are doubtful; see the notes after them.", "structure": {"cell": {"a": 9.038, "c": 15.481}, "sites": [["Ba", "4c", 0, 0, 0], ["Ba", "16l", 0.152, 0.652, 0.1338], ["Bi", "4a", 0, 0, 0.25], ["As", "8h", 0.3443, 0.8443, 0]], "relaxed_in": "r²SCAN+rVV10", "before_relaxation": {"source": "a guess, made by putting other elements into another crystal's structure, and relaxing or resizing it with learned potentials", "space_group": "I4/mcm", "cell": {"a": 9.05, "c": 15.671}, "sites": [["Ba", "4c", 0, 0, 0], ["Ba", "16l", 0.1528, 0.6528, 0.133], ["Bi", "4a", 0, 0, 0.25], ["As", "8h", 0.3417, 0.8417, 0]]}}, "values": {"formation_energy_eV_per_atom": -1.26, "energy_above_hull_meV_per_atom": 0, "cohesive_energy_eV_per_atom": 3.73, "band_gap_eV": 0.0, "states_at_fermi_level_per_eV_per_atom": 0.05, "unenhanced_sommerfeld_coefficient_mJ_per_K2_per_mol_of_atoms": 0.11, "density_g_per_cm3": 5.49, "volume_Å3_per_atom": 39.52, "magnetic_order": "ferromagnetic", "kind_of_order_is_decided_in_this_method": false, "net_moment_μB_per_formula_unit": 1.0, "formation_energy_with_spin_orbit_eV_per_atom": -1.254, "band_gap_with_spin_orbit_eV": 0.0, "states_at_fermi_level_with_spin_orbit_per_eV_per_atom": 0.05, "dimensions_of_bonding": 3, "is_polar": false, "nearest_neighbours_Å": {"Ba–As": 3.21, "Ba–Bi": 3.87}, "neighbours": {"Ba1": "4 As at 3.42 Å and 2 Bi at 3.87 Å", "Ba2": "3 As (1 at 3.21 and 2 at 3.47 Å), 2 Bi at 3.87 Å and 1 Ba at 3.89 Å", "Bi": "10 Ba at 3.87 Å", "As": "8 Ba (2 at 3.21, 2 at 3.42 and 4 at 3.47 Å)"}, "lowest_mixture_of_other_formulas": [{"formula": "Ba5As3", "space_group": "P6_3/mcm", "share_of_atoms": 0.5, "formation_energy_eV_per_atom": -1.288, "structure_is_from": "the Materials Project"}, {"formula": "Ba5Bi2As", "space_group": "Pnma", "share_of_atoms": 0.5, "formation_energy_eV_per_atom": -1.214, "structure_is_from": "Alexandria"}], "energy_above_that_mixture_meV_per_atom": -9}, "notes_on_the_results": {"notes": ["The states at the Fermi level are averaged over about 0.1 eV. Its bands overlap so little that this average may be what gives it most of them, so they and the Sommerfeld coefficient are only rough.", "Through its 4 As, Ba1 shares edges with 8 Ba, and corners with 12 Ba (Ba–As–Ba 137 to 139°). Through its 3 As, Ba2 shares a face with 1 Ba, edges with 4 Ba, and corners with 10 Ba (Ba–As–Ba 93 to 145°). That count leaves out Bi.", "The relaxed crystal is itself among the listed phases, one built by analogy with a form of Ba₅In₂Bi.", "The magnetic order is undecided, since a rougher run with opposed spins, which are slight within the atomic spheres, ended near or below parallel spins and wasn't followed up.", "Any gap is under 0.05 eV, as the valence and conduction bands touch or nearly do.", "With spin–orbit coupling it has no gap, as the valence and conduction bands, of both spins together, overlap by at least 0.02 eV. Without it there is none, as they overlap by at least 0.02 eV. The two overlaps come from different k-points, so a change in them needn't all be the coupling's.", "Its bands, in r²SCAN+rVV10, touch or overlap only slightly, and that functional can close a real gap."]}, "run_times": {"relaxation_and_ground_state": ["The learned potential PET-MAD, first guess at the structure, which DFT may not use (16 atoms): 10 s on 4 vCPUs (AMD EPYC).", "r²SCAN+rVV10 single point, 6 runs (16 atoms): from 18 s (32 k-points, light settings) to 52 s (32 k-points, spin-polarised, light settings) on 4 vCPUs (Intel Xeon), summing to 3.4 min.", "r²SCAN+rVV10 single point, 6 runs (spin-polarised, light settings): from 13 s to 19 s (both of those: 32 atoms, 16 k-points) on 16 vCPUs (AMD EPYC), summing to 95 s.", "r²SCAN+rVV10 relaxation, 5 runs (16 atoms): from 13 s (144 k-points, 2 steps) to 30 s (75 k-points, spin-polarised, 6 steps) on 16 vCPUs (AMD EPYC), summing to 91 s.", "r²SCAN+rVV10 single point with band energies, 6 runs (16 atoms, 75 k-points, spin-polarised): from 14 s (bands at 5 k-points) to 27 s (bands at 25 k-points) on 16 vCPUs (AMD EPYC), summing to 2.0 min.", "r²SCAN+rVV10 single point with density of states (16 atoms, 32 k-points, 256-point k-mesh for the density of states, spin-polarised): 21 s on 16 vCPUs (AMD EPYC).", "r²SCAN+rVV10+SOC single point with density of states (16 atoms, 32 k-points, 256-point k-mesh for the density of states): 53 s on 16 vCPUs (AMD EPYC).", "r²SCAN+rVV10+SOC single point with band energies (16 atoms, 32 k-points, bands at 13 k-points): 39 s on 16 vCPUs (AMD EPYC).", "Together these used 2.1 vCPU-hours."]}}